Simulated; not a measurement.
{"formula": "Sn(AsO4)(OH)", "space_group": "P-1", "property": "spin–orbit splittings at the band edges", "method": {"name": "r²SCAN with spin–orbit coupling", "program": "dft", "known_error": "In our tests on 11 semiconductors with no atom heavier than tellurium, r²SCAN's split-off energies were typically 5% under the measured ones (in Carrier and Wei, arXiv:cond-mat/0403409), while its gaps are usually too narrow, and its spin splittings have had only one test against measurement (Sakano et al., arXiv:1205.3005)."}, "notes": ["The bands, and so the gap, were made self-consistent with spin–orbit coupling, with no atom moved.", "The crystal has an inversion, which with time reversal keeps every level twofold, so no band's spins are split.", "The remaining notes are on the crystal's structure and ground state.", "The gap in r²SCAN is typically 20 to 30% too narrow, by our tests."], "structure": {"cell": {"a": 5.47, "b": 5.487, "c": 7.609, "alpha": 105.29, "beta": 107.97, "gamma": 101.58}, "sites": [["Sn", "1a", 0, 0, 0], ["Sn", "1b", 0, 0, 0.5], ["H", "2i", 0.3116, 0.9364, 0.3057], ["As", "2i", 0.3199, 0.6748, 0.7623], ["O", "2i", 0.0899, 0.6761, 0.866], ["O", "2i", 0.1209, 0.9276, 0.2637], ["O", "2i", 0.2482, 0.3772, 0.5927], ["O", "2i", 0.3276, 0.9044, 0.6481], ["O", "2i", 0.3721, 0.2435, 0.0621]], "relaxed_in": "r²SCAN", "starting_structure": "a guess, made by putting other elements into another crystal's structure, and relaxing or resizing it with learned potentials"}, "values": {"r²SCAN_gap_without_the_coupling_eV": 3.35, "r²SCAN_gap_with_the_coupling_eV": 3.35, "valence_top_at": "Γ", "conduction_bottom_at": "Γ", "valence_spin_splitting_meV": 0, "valence_spin_splitting_coefficient_α_eV_Å": 0, "conduction_spin_splitting_meV": 0, "conduction_spin_splitting_coefficient_α_eV_Å": 0}, "ground_state": {"method": "r²SCAN", "program": "dft", "energy_above_hull_meV_per_atom": 0, "magnetic_order": "none"}, "notes_on_the_results": {"notes": ["Without the coupling, neither edge is a threefold level that lies clear of the other bands, so no split-off energy is given."]}, "run_times": {"this_property": ["r²SCAN+SOC single point with band energies (16 atoms, 60 k-points, with a search for the band edges over many further k-points): 10 s on 16 vCPUs (AMD EPYC)."]}}